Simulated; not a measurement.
{"formula": "La4GeAs2Te", "space_group": "P2/m", "property": "Bader charges", "method": {"name": "r²SCAN+rVV10, with Bader's analysis of the density", "program": "our DFT code", "known_error": "In our tests on over 100 crystals, our DFT code's and VASP's mean charges of an element differed by 0.01 e in the median, and by about 0.3 e at most, in perchlorates, where our DFT code's match a calculation with all the electrons."}, "notes": ["Sites are numbered by element in the order of the structure's list, and are given only where an element's atoms differ by 0.05 e or more.", "A Bader charge is not an oxidation state: in a salt it's usually smaller, and in an alloy it also counts how the atoms share the space.", "Our own script averages the atoms' charges, and gives any maximum of the density on a bond between two like atoms of a non-metal or metalloid to those atoms.", "Electrons between the atoms, as in an electride, count as an atom's unless the density has a maximum there.", "The values leave out spin–orbit coupling."], "structure": {"cell": {"a": 7.68, "b": 4.415, "c": 7.69, "beta": 109.18}, "sites": [["La", "2m", 0.264, 0, 0.7663], ["La", "2n", 0.2563, 0.5, 0.2438], ["Ge", "1a", 0, 0, 0], ["As", "1e", 0.5, 0.5, 0], ["As", "1g", 0.5, 0, 0.5], ["Te", "1f", 0, 0.5, 0.5]], "relaxed_in": "r²SCAN+rVV10", "starting_structure": "a calculated one from the Alexandria database"}, "values": {"mean_charges_e": {"La": 1.61, "Ge": -1.74, "As": -1.69, "Te": -1.31}, "charges_of_unlike_sites_e": {"As1": -1.72, "As2": -1.66}, "mean_basin_volumes_Å3": {"La": 23.7, "Ge": 38.1, "As": 36.2, "Te": 41.0}}, "ground_state": {"method": "r²SCAN+rVV10", "program": "our DFT code", "energy_above_hull_meV_per_atom": 28, "magnetic_order": "none"}, "run_times": {"this_property": ["Our DFT code, r²SCAN+rVV10 single point with Bader charges (8 atoms, 384 k-points): 21 s on 16 vCPUs (AMD EPYC)."]}}